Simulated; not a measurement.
{"formula": "MgCd3Br8", "space_group": "R-3m", "property": "relaxed structure and formation energy", "method": {"name": "r²SCAN+rVV10", "program": "dft", "known_error": "On layered crystals in our tests, it missed measured formation enthalpies by 0.08 eV per atom and volumes by 1.9% on average. Its competing phases and elements may have used any of our builds. Put on one zero, their energies agreed within 0.13 meV per atom in nine of ten, but about one magnetic run in fifty ended in another state."}, "notes": ["The hull is built from a list of measured and predicted phases of these elements, in the same method. Most of those were relaxed by a learned potential and then loosely by DFT, which in a few left the potential's cell as it was.", "A label such as Br1 counts that element's sites, in the structure's order.", "The formation energy is relative to hcp Mg, hcp Cd and solid Br₂.", "The gap of a halide in r²SCAN+rVV10 is typically 25 to 35% too narrow, by our tests."], "structure": {"cell": {"a": 7.894, "c": 18.882}, "sites": [["Mg", "3a", 0, 0, 0], ["Cd", "9e", 0.5, 0, 0], ["Br", "6c", 0, 0, 0.2502], ["Br", "18h", 0.1617, 0.8383, 0.0817]], "relaxed_in": "r²SCAN+rVV10", "before_relaxation": {"source": "a calculated one from the Alexandria database", "space_group": "C2/m", "cell": {"a": 13.914, "b": 8.023, "c": 8.405, "beta": 124.22}, "sites": [["Mg", "2a", 0, 0, 0], ["Cd", "2b", 0, 0.5, 0], ["Cd", "4e", 0.25, 0.25, 0], ["Br", "4i", 0.2369, 0, 0.2233], ["Br", "4i", 0.2558, 0, 0.7718], ["Br", "8j", 0.0047, 0.2416, 0.7768]]}}, "values": {"formation_energy_eV_per_atom": -1.209, "energy_above_hull_meV_per_atom": 5, "cohesive_energy_eV_per_atom": 2.68, "band_gap_eV": 3.54, "gap_is_direct": false, "least_direct_gap_eV": 3.55, "density_g_per_cm3": 4.89, "volume_Å3_per_atom": 28.3, "magnetic_order": "none", "dimensions_of_bonding": 2, "is_polar": false, "nearest_neighbours_Å": {"Mg–Br": 2.7, "Cd–Br": 2.77}, "neighbours": {"Mg": "6 Br at 2.70 Å [MgBr₆ octahedron]", "Cd": "6 Br (2 at 2.77 and 4 at 2.78 Å) [CdBr₆ octahedron, angles 86 to 94°]", "Br1": "3 Cd at 2.77 Å", "Br2": "1 Mg at 2.70 Å and 2 Cd at 2.78 Å"}, "shortest_distances_of_other_pairs_Å": {"Mg–Cd": 3.95, "Cd–Cd": 3.95}, "lowest_mixture_of_other_formulas": [{"formula": "CdBr2", "space_group": "P6_3mc", "share_of_atoms": 0.75, "formation_energy_eV_per_atom": -1.048, "structure_is_from": "the Materials Project"}, {"formula": "MgBr2", "space_group": "P-3m1", "share_of_atoms": 0.25, "formation_energy_eV_per_atom": -1.71, "structure_is_from": "the Materials Project"}], "energy_above_that_mixture_meV_per_atom": 5}, "notes_on_the_results": {"notes": ["DFT reaches this structure both by itself and after a learned potential has taken the relaxation's first steps. No distortion of lower symmetry was looked for, except any that an order of spins or orbitals brings, so the crystal may be unstable against one.", "The crystal's relaxation began in space group C2/m with 12 atoms in the primitive cell, and ended within 0.03 Å of the higher symmetry of space group R-3m.", "Through its 6 Br, Mg shares edges with 6 Cd. Through its 6 Br, Cd shares edges with 2 Mg and 4 Cd.", "The strongest bonds, judged by their lengths, form layers, and the shortest contact between those is Br–Br at 3.87 Å.", "No other structure of this formula was found to lie lower.", "No moments survive from a start with parallel spins.", "The band gap is indirect, from a point near k = (0.39, 0.33, 0.06) to Γ. The least direct gap lies at Γ. Here k is in the reciprocal axes of the conventional cell."]}, "run_times": {"relaxation_and_ground_state": ["The learned potential PET-MAD, first guess at the structure, which DFT may not use (12 atoms): 19 s on 4 vCPUs (AMD EPYC).", "r²SCAN+rVV10 single point, 2 runs (12 atoms, 3×3×3 k-mesh, spin-polarised): 22 to 23 s each on 4 vCPUs (Intel Xeon).", "r²SCAN+rVV10 relaxation, 2 runs (12 atoms): 9 s (3×3×3 k-mesh, 7 steps) and 10 s (5×5×5 k-mesh, 2 steps) on 16 vCPUs (Intel Xeon).", "r²SCAN+rVV10 relaxation, 2 runs (12 atoms, 16 k-points, 5 steps): 16 to 19 s each on 4 vCPUs (Intel Xeon).", "r²SCAN+rVV10 single point with band energies, 2 runs (12 atoms, 3×3×3 k-mesh): 7 s (bands at 43 k-points) and 20 s (bands at 81 k-points) on 16 vCPUs (Intel Xeon).", "Together these used 19 vCPU-minutes."]}}